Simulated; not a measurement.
{"series": "A free film of polar orthorhombic (Pca2₁) ZrO2 with (010) faces, 6 layers of cations thick, bare", "what_changes": "the strain", "about": "These values are gathered from the members' own records, and the series may have further members that aren't given here. A pair of members is compared in the methods that have both. The methods disagree on it if two put it in opposite orders, each by more than any stated margin, and it's otherwise too close to tell if one is within that margin. Signs are counted likewise. A percentage is null where the mean size is within the margin. Agreement between methods doesn't show that they're right.", "quantities": [{"quantity": "the mean surface energy of its two faces, in J/m²", "methods_and_checks": ["Single points, in VASP unless another code is named, on r²SCAN+rVV10 structures that the learned potential PET-MAD searched, at 0 K with static nuclei. One-shot HSE06 is HSE06's energy and levels on r²SCAN+rVV10's orbitals, without self-consistency. r²SCAN+rVV10's bare surface energies, as means over Wulff shapes, against 17 measured on oxides, nearly all by calorimetry on powders: 28% off on average (our mark is 25%), and 7 are too large in size; the changes between them are 79% off (mark 50%), and 37 of 49 go the right way. This missed our marks. The measurements disagree too: monoclinic ZrO2 has 3.45 J/m² by its heat of solution (Radha et al., 2009), and 1.93 by that of adsorbing water (Drazin and Castro, 2015). r²SCAN+rVV10's shifts of the outer atoms, against 18 from diffraction on TiO2, Al2O3, MgO and ZnO: 64% off on average (our mark is 40%), and 12 are too large in size; 16 of 18 have the right sign. This missed our marks. A search with twice the effort, from another seed, found a lower form, by over 0.02 J/m², in 0 of 40 bare films that keep their phase. The largest gain was 0.00 J/m², or 0% of their mean surface energy. The records give the forms so found, but a film with no such start may have missed as much."], "members": [{"member": "at -3% biaxial strain", "note": "A film that we count as having left this phase is 0.42 J/m² lower in r²SCAN+rVV10. Any faces with which it leaves its phase are passed over, so its faces needn't be those that it has at other thicknesses. It lies on another cut of the crystal than the one that breaks the fewest bonds, on which it ended higher or left its phase. Like films may lie on either cut, and a difference between them can be mainly due to that. Though it passes our marks, it may lie between the polar and antipolar phases, so its energy and stress aren't counted as its faces' own."}, {"member": "at -1.5% biaxial strain", "note": "A film that we count as having left this phase is 0.42 J/m² lower in r²SCAN+rVV10. Any faces with which it leaves its phase are passed over, so its faces needn't be those that it has at other thicknesses. It lies on another cut of the crystal than the one that breaks the fewest bonds, on which it ended higher or left its phase. Like films may lie on either cut, and a difference between them can be mainly due to that. Though it passes our marks, it may lie between the polar and antipolar phases, so its energy and stress aren't counted as its faces' own."}, {"member": "at its crystal's own lattice", "note": "A film that we count as having left this phase is 0.37 J/m² lower in r²SCAN+rVV10. Any faces with which it leaves its phase are passed over, so its faces needn't be those that it has at other thicknesses.", "r²SCAN+rVV10": 2.093, "r²SCAN": 1.862, "PBEsol": 1.709, "LDA": 1.929, "one-shot HSE06": 1.748, "HSE06": 1.745}, {"member": "at +1.5% biaxial strain", "note": "A film that we count as having left this phase is 0.25 J/m² lower in r²SCAN+rVV10. Any faces with which it leaves its phase are passed over, so its faces needn't be those that it has at other thicknesses.", "r²SCAN+rVV10": 2.01, "r²SCAN": 1.788, "PBEsol": 1.628, "LDA": 1.836, "one-shot HSE06": 1.674, "HSE06": 1.671}, {"member": "at +3% biaxial strain", "note": "A film that we count as having left this phase is 0.32 J/m² lower in r²SCAN+rVV10. Any faces with which it leaves its phase are passed over, so its faces needn't be those that it has at other thicknesses.", "r²SCAN+rVV10": 1.933, "r²SCAN": 1.72, "PBEsol": 1.554, "LDA": 1.751, "one-shot HSE06": 1.616, "HSE06": 1.612}, {"member": "with its lattice free", "note": "It isn't the lowest form, as even at the crystal's own lattice a film that we count as having left this phase lies 0.36 J/m² lower in r²SCAN+rVV10.", "r²SCAN+rVV10": 2.076, "r²SCAN": 1.84, "PBEsol": 1.695, "LDA": 1.925, "one-shot HSE06": 1.727, "HSE06": 1.724}], "agreement": {"margin": 0.02, "all methods": {"on_each_member's_sign": {"agree": 4, "disagree": 0}, "on_each_pair's_order": {"agree": 5, "disagree": 0, "too_close_to_tell": 1}}, "r²SCAN against r²SCAN+rVV10": {"on_each_member's_sign": {"agree": 4, "disagree": 0}, "on_each_pair's_order": {"agree": 5, "disagree": 0, "too_close_to_tell": 1}, "mean_difference": -0.225, "mean_absolute_difference_as_percent_of_the_mean_size": 11.1, "mean_absolute_difference_in_changes_between_members_as_percent_of_their_mean_size": 14.3}, "PBEsol against r²SCAN+rVV10": {"on_each_member's_sign": {"agree": 4, "disagree": 0}, "on_each_pair's_order": {"agree": 5, "disagree": 0, "too_close_to_tell": 1}, "mean_difference": -0.381, "mean_absolute_difference_as_percent_of_the_mean_size": 18.8, "mean_absolute_difference_in_changes_between_members_as_percent_of_their_mean_size": 2.9}, "LDA against r²SCAN+rVV10": {"on_each_member's_sign": {"agree": 4, "disagree": 0}, "on_each_pair's_order": {"agree": 5, "disagree": 0, "too_close_to_tell": 1}, "mean_difference": -0.168, "mean_absolute_difference_as_percent_of_the_mean_size": 8.3, "mean_absolute_difference_in_changes_between_members_as_percent_of_their_mean_size": 18.9}, "one-shot HSE06 against r²SCAN+rVV10": {"on_each_member's_sign": {"agree": 4, "disagree": 0}, "on_each_pair's_order": {"agree": 5, "disagree": 0, "too_close_to_tell": 1}, "mean_difference": -0.337, "mean_absolute_difference_as_percent_of_the_mean_size": 16.6, "mean_absolute_difference_in_changes_between_members_as_percent_of_their_mean_size": 19.2}, "HSE06 against r²SCAN+rVV10": {"on_each_member's_sign": {"agree": 4, "disagree": 0}, "on_each_pair's_order": {"agree": 5, "disagree": 0, "too_close_to_tell": 1}, "mean_difference": -0.34, "mean_absolute_difference_as_percent_of_the_mean_size": 16.8, "mean_absolute_difference_in_changes_between_members_as_percent_of_their_mean_size": 18.7}}}, {"quantity": "the film's energy over the compound's usual crystal, in meV per cation", "methods_and_checks": ["Single points, in VASP unless another code is named, on r²SCAN+rVV10 structures that the learned potential PET-MAD searched, at 0 K with static nuclei. One-shot HSE06 is HSE06's energy and levels on r²SCAN+rVV10's orbitals, without self-consistency. r²SCAN+rVV10's bare surface energies, as means over Wulff shapes, against 17 measured on oxides, nearly all by calorimetry on powders: 28% off on average (our mark is 25%), and 7 are too large in size; the changes between them are 79% off (mark 50%), and 37 of 49 go the right way. This missed our marks. The measurements disagree too: monoclinic ZrO2 has 3.45 J/m² by its heat of solution (Radha et al., 2009), and 1.93 by that of adsorbing water (Drazin and Castro, 2015). r²SCAN+rVV10's shifts of the outer atoms, against 18 from diffraction on TiO2, Al2O3, MgO and ZnO: 64% off on average (our mark is 40%), and 12 are too large in size; 16 of 18 have the right sign. This missed our marks. A search with twice the effort, from another seed, found a lower form, by over 0.02 J/m², in 0 of 40 bare films that keep their phase. The largest gain was 0.00 J/m², or 0% of their mean surface energy. The records give the forms so found, but a film with no such start may have missed as much."], "members": [{"member": "at -3% biaxial strain", "note": "A film that we count as having left this phase is 0.42 J/m² lower in r²SCAN+rVV10. Any faces with which it leaves its phase are passed over, so its faces needn't be those that it has at other thicknesses. It lies on another cut of the crystal than the one that breaks the fewest bonds, on which it ended higher or left its phase. Like films may lie on either cut, and a difference between them can be mainly due to that. Though it passes our marks, it may lie between the polar and antipolar phases, so its energy and stress aren't counted as its faces' own.", "r²SCAN+rVV10": 631.8, "r²SCAN": 584.4, "PBEsol": 551.7, "LDA": 594.1, "one-shot HSE06": 553.6, "HSE06": 553.8}, {"member": "at -1.5% biaxial strain", "note": "A film that we count as having left this phase is 0.42 J/m² lower in r²SCAN+rVV10. Any faces with which it leaves its phase are passed over, so its faces needn't be those that it has at other thicknesses. It lies on another cut of the crystal than the one that breaks the fewest bonds, on which it ended higher or left its phase. Like films may lie on either cut, and a difference between them can be mainly due to that. Though it passes our marks, it may lie between the polar and antipolar phases, so its energy and stress aren't counted as its faces' own.", "r²SCAN+rVV10": 618.6, "r²SCAN": 563.7, "PBEsol": 543.5, "LDA": 605.8, "one-shot HSE06": 539.0, "HSE06": 538.9}, {"member": "at its crystal's own lattice", "note": "A film that we count as having left this phase is 0.37 J/m² lower in r²SCAN+rVV10. Any faces with which it leaves its phase are passed over, so its faces needn't be those that it has at other thicknesses.", "r²SCAN+rVV10": 618.5, "r²SCAN": 569.4, "PBEsol": 529.0, "LDA": 578.2, "one-shot HSE06": 550.0, "HSE06": 549.5}, {"member": "at +1.5% biaxial strain", "note": "A film that we count as having left this phase is 0.25 J/m² lower in r²SCAN+rVV10. Any faces with which it leaves its phase are passed over, so its faces needn't be those that it has at other thicknesses.", "r²SCAN+rVV10": 630.0, "r²SCAN": 574.9, "PBEsol": 543.3, "LDA": 610.0, "one-shot HSE06": 563.5, "HSE06": 562.9}, {"member": "at +3% biaxial strain", "note": "A film that we count as having left this phase is 0.32 J/m² lower in r²SCAN+rVV10. Any faces with which it leaves its phase are passed over, so its faces needn't be those that it has at other thicknesses.", "r²SCAN+rVV10": 673.1, "r²SCAN": 612.4, "PBEsol": 588.1, "LDA": 672.0, "one-shot HSE06": 609.1, "HSE06": 608.4}, {"member": "with its lattice free", "note": "It isn't the lowest form, as even at the crystal's own lattice a film that we count as having left this phase lies 0.36 J/m² lower in r²SCAN+rVV10.", "r²SCAN+rVV10": 613.8, "r²SCAN": 563.3, "PBEsol": 524.9, "LDA": 577.1, "one-shot HSE06": 544.1, "HSE06": 543.6}], "agreement": {"margin": 3.0, "all methods": {"on_each_member's_sign": {"agree": 6, "disagree": 0}, "on_each_pair's_order": {"agree": 9, "disagree": 4, "too_close_to_tell": 2}}, "r²SCAN against r²SCAN+rVV10": {"on_each_member's_sign": {"agree": 6, "disagree": 0}, "on_each_pair's_order": {"agree": 12, "disagree": 0, "too_close_to_tell": 3}, "mean_difference": -53.0, "mean_absolute_difference_as_percent_of_the_mean_size": 8.4, "mean_absolute_difference_in_changes_between_members_as_percent_of_their_mean_size": 25.6}, "PBEsol against r²SCAN+rVV10": {"on_each_member's_sign": {"agree": 6, "disagree": 0}, "on_each_pair's_order": {"agree": 12, "disagree": 0, "too_close_to_tell": 3}, "mean_difference": -84.2, "mean_absolute_difference_as_percent_of_the_mean_size": 13.3, "mean_absolute_difference_in_changes_between_members_as_percent_of_their_mean_size": 28.8}, "LDA against r²SCAN+rVV10": {"on_each_member's_sign": {"agree": 6, "disagree": 0}, "on_each_pair's_order": {"agree": 11, "disagree": 1, "too_close_to_tell": 3}, "mean_difference": -24.8, "mean_absolute_difference_as_percent_of_the_mean_size": 3.9, "mean_absolute_difference_in_changes_between_members_as_percent_of_their_mean_size": 82.6}, "one-shot HSE06 against r²SCAN+rVV10": {"on_each_member's_sign": {"agree": 6, "disagree": 0}, "on_each_pair's_order": {"agree": 12, "disagree": 1, "too_close_to_tell": 2}, "mean_difference": -71.1, "mean_absolute_difference_as_percent_of_the_mean_size": 11.3, "mean_absolute_difference_in_changes_between_members_as_percent_of_their_mean_size": 32.9}, "HSE06 against r²SCAN+rVV10": {"on_each_member's_sign": {"agree": 6, "disagree": 0}, "on_each_pair's_order": {"agree": 12, "disagree": 1, "too_close_to_tell": 2}, "mean_difference": -71.5, "mean_absolute_difference_as_percent_of_the_mean_size": 11.3, "mean_absolute_difference_in_changes_between_members_as_percent_of_their_mean_size": 31.3}}}, {"quantity": "the film's gap, in eV", "methods_and_checks": ["Single points, in VASP unless another code is named, on r²SCAN+rVV10 structures that the learned potential PET-MAD searched, at 0 K with static nuclei. One-shot HSE06 is HSE06's energy and levels on r²SCAN+rVV10's orbitals, without self-consistency. The crystals' ionisation energies in HSE06, one-shot or self-consistent, against 9 from photoemission on oxides and GaN: 7% off on average (our mark is 10%), and 3 are too large in size; the changes between them are 71% off (mark 50%), and 24 of 27 go the right way. This missed our marks. A search with twice the effort, from another seed, found a lower form, by over 0.02 J/m², in 0 of 40 bare films that keep their phase. The largest gain was 0.00 J/m², or 0% of their mean surface energy. The records give the forms so found, but a film with no such start may have missed as much. One-shot gaps are wider than self-consistent ones by 10% in TiO2, 32% in CeO2, and within 5% of them in our other compounds that had both."], "members": [{"member": "at -3% biaxial strain", "note": "A film that we count as having left this phase is 0.42 J/m² lower in r²SCAN+rVV10. Any faces with which it leaves its phase are passed over, so its faces needn't be those that it has at other thicknesses. It lies on another cut of the crystal than the one that breaks the fewest bonds, on which it ended higher or left its phase. Like films may lie on either cut, and a difference between them can be mainly due to that. Though it passes our marks, it may lie between the polar and antipolar phases, so its energy and stress aren't counted as its faces' own.", "r²SCAN+rVV10": 4.01, "one-shot HSE06": 5.22, "HSE06": 5.11}, {"member": "at -1.5% biaxial strain", "note": "A film that we count as having left this phase is 0.42 J/m² lower in r²SCAN+rVV10. Any faces with which it leaves its phase are passed over, so its faces needn't be those that it has at other thicknesses. It lies on another cut of the crystal than the one that breaks the fewest bonds, on which it ended higher or left its phase. Like films may lie on either cut, and a difference between them can be mainly due to that. Though it passes our marks, it may lie between the polar and antipolar phases, so its energy and stress aren't counted as its faces' own.", "r²SCAN+rVV10": 3.86, "one-shot HSE06": 5.07, "HSE06": 4.96}, {"member": "at its crystal's own lattice", "note": "A film that we count as having left this phase is 0.37 J/m² lower in r²SCAN+rVV10. Any faces with which it leaves its phase are passed over, so its faces needn't be those that it has at other thicknesses.", "r²SCAN+rVV10": 4.12, "one-shot HSE06": 5.27, "HSE06": 5.17}, {"member": "at +1.5% biaxial strain", "note": "A film that we count as having left this phase is 0.25 J/m² lower in r²SCAN+rVV10. Any faces with which it leaves its phase are passed over, so its faces needn't be those that it has at other thicknesses.", "r²SCAN+rVV10": 3.98, "one-shot HSE06": 5.16, "HSE06": 5.05}, {"member": "at +3% biaxial strain", "note": "A film that we count as having left this phase is 0.32 J/m² lower in r²SCAN+rVV10. Any faces with which it leaves its phase are passed over, so its faces needn't be those that it has at other thicknesses.", "r²SCAN+rVV10": 3.84, "one-shot HSE06": 5.04, "HSE06": 4.9}, {"member": "with its lattice free", "note": "It isn't the lowest form, as even at the crystal's own lattice a film that we count as having left this phase lies 0.36 J/m² lower in r²SCAN+rVV10.", "r²SCAN+rVV10": 4.08, "one-shot HSE06": 5.23, "HSE06": 5.13}], "agreement": {"margin": 0.05, "all methods": {"on_each_member's_sign": {"agree": 6, "disagree": 0}, "on_each_pair's_order": {"agree": 10, "disagree": 0, "too_close_to_tell": 5}}, "one-shot HSE06 against r²SCAN+rVV10": {"on_each_member's_sign": {"agree": 6, "disagree": 0}, "on_each_pair's_order": {"agree": 10, "disagree": 0, "too_close_to_tell": 5}, "mean_difference": 1.18, "mean_absolute_difference_as_percent_of_the_mean_size": 29.7, "mean_absolute_difference_in_changes_between_members_as_percent_of_their_mean_size": 23.9}, "HSE06 against r²SCAN+rVV10": {"on_each_member's_sign": {"agree": 6, "disagree": 0}, "on_each_pair's_order": {"agree": 11, "disagree": 0, "too_close_to_tell": 4}, "mean_difference": 1.07, "mean_absolute_difference_as_percent_of_the_mean_size": 26.9, "mean_absolute_difference_in_changes_between_members_as_percent_of_their_mean_size": 19.6}}}, {"quantity": "the crystal's ionisation energy through the film's faces, as their mean, in eV", "methods_and_checks": ["Single points, in VASP unless another code is named, on r²SCAN+rVV10 structures that the learned potential PET-MAD searched, at 0 K with static nuclei. One-shot HSE06 is HSE06's energy and levels on r²SCAN+rVV10's orbitals, without self-consistency. The crystals' ionisation energies in HSE06, one-shot or self-consistent, against 9 from photoemission on oxides and GaN: 7% off on average (our mark is 10%), and 3 are too large in size; the changes between them are 71% off (mark 50%), and 24 of 27 go the right way. This missed our marks. A search with twice the effort, from another seed, found a lower form, by over 0.02 J/m², in 0 of 40 bare films that keep their phase. The largest gain was 0.00 J/m², or 0% of their mean surface energy. The records give the forms so found, but a film with no such start may have missed as much. One-shot gaps are wider than self-consistent ones by 10% in TiO2, 32% in CeO2, and within 5% of them in our other compounds that had both."], "members": [{"member": "at -3% biaxial strain", "note": "A film that we count as having left this phase is 0.42 J/m² lower in r²SCAN+rVV10. Any faces with which it leaves its phase are passed over, so its faces needn't be those that it has at other thicknesses. It lies on another cut of the crystal than the one that breaks the fewest bonds, on which it ended higher or left its phase. Like films may lie on either cut, and a difference between them can be mainly due to that. Though it passes our marks, it may lie between the polar and antipolar phases, so its energy and stress aren't counted as its faces' own."}, {"member": "at -1.5% biaxial strain", "note": "A film that we count as having left this phase is 0.42 J/m² lower in r²SCAN+rVV10. Any faces with which it leaves its phase are passed over, so its faces needn't be those that it has at other thicknesses. It lies on another cut of the crystal than the one that breaks the fewest bonds, on which it ended higher or left its phase. Like films may lie on either cut, and a difference between them can be mainly due to that. Though it passes our marks, it may lie between the polar and antipolar phases, so its energy and stress aren't counted as its faces' own."}, {"member": "at its crystal's own lattice", "note": "A film that we count as having left this phase is 0.37 J/m² lower in r²SCAN+rVV10. Any faces with which it leaves its phase are passed over, so its faces needn't be those that it has at other thicknesses.", "r²SCAN+rVV10": 7.65, "one-shot HSE06": 8.4, "HSE06": 8.41}, {"member": "at +1.5% biaxial strain", "note": "A film that we count as having left this phase is 0.25 J/m² lower in r²SCAN+rVV10. Any faces with which it leaves its phase are passed over, so its faces needn't be those that it has at other thicknesses.", "r²SCAN+rVV10": 7.77, "one-shot HSE06": 8.52, "HSE06": 8.53}, {"member": "at +3% biaxial strain", "note": "A film that we count as having left this phase is 0.32 J/m² lower in r²SCAN+rVV10. Any faces with which it leaves its phase are passed over, so its faces needn't be those that it has at other thicknesses.", "r²SCAN+rVV10": 7.87, "one-shot HSE06": 8.61, "HSE06": 8.63}, {"member": "with its lattice free", "note": "It isn't the lowest form, as even at the crystal's own lattice a film that we count as having left this phase lies 0.36 J/m² lower in r²SCAN+rVV10.", "r²SCAN+rVV10": 7.76, "one-shot HSE06": 8.51, "HSE06": 8.53}], "agreement": {"margin": 0.05, "all methods": {"on_each_member's_sign": {"agree": 4, "disagree": 0}, "on_each_pair's_order": {"agree": 5, "disagree": 0, "too_close_to_tell": 1}}, "one-shot HSE06 against r²SCAN+rVV10": {"on_each_member's_sign": {"agree": 4, "disagree": 0}, "on_each_pair's_order": {"agree": 5, "disagree": 0, "too_close_to_tell": 1}, "mean_difference": 0.747, "mean_absolute_difference_as_percent_of_the_mean_size": 9.6, "mean_absolute_difference_in_changes_between_members_as_percent_of_their_mean_size": 4.5}, "HSE06 against r²SCAN+rVV10": {"on_each_member's_sign": {"agree": 4, "disagree": 0}, "on_each_pair's_order": {"agree": 5, "disagree": 0, "too_close_to_tell": 1}, "mean_difference": 0.762, "mean_absolute_difference_as_percent_of_the_mean_size": 9.8, "mean_absolute_difference_in_changes_between_members_as_percent_of_their_mean_size": 4.5}}}, {"quantity": "the mean surface stress, in N/m", "methods_and_checks": ["Single points, in VASP unless another code is named, on r²SCAN+rVV10 structures that the learned potential PET-MAD searched, at 0 K with static nuclei. One-shot HSE06 is HSE06's energy and levels on r²SCAN+rVV10's orbitals, without self-consistency. It hasn't been checked against measurements. A search with twice the effort, from another seed, found a lower form, by over 0.02 J/m², in 0 of 40 bare films that keep their phase. The largest gain was 0.00 J/m², or 0% of their mean surface energy. The records give the forms so found, but a film with no such start may have missed as much."], "members": [{"member": "at -3% biaxial strain", "note": "A film that we count as having left this phase is 0.42 J/m² lower in r²SCAN+rVV10. Any faces with which it leaves its phase are passed over, so its faces needn't be those that it has at other thicknesses. It lies on another cut of the crystal than the one that breaks the fewest bonds, on which it ended higher or left its phase. Like films may lie on either cut, and a difference between them can be mainly due to that. Though it passes our marks, it may lie between the polar and antipolar phases, so its energy and stress aren't counted as its faces' own."}, {"member": "at -1.5% biaxial strain", "note": "A film that we count as having left this phase is 0.42 J/m² lower in r²SCAN+rVV10. Any faces with which it leaves its phase are passed over, so its faces needn't be those that it has at other thicknesses. It lies on another cut of the crystal than the one that breaks the fewest bonds, on which it ended higher or left its phase. Like films may lie on either cut, and a difference between them can be mainly due to that. Though it passes our marks, it may lie between the polar and antipolar phases, so its energy and stress aren't counted as its faces' own."}, {"member": "at its crystal's own lattice", "note": "A film that we count as having left this phase is 0.37 J/m² lower in r²SCAN+rVV10. Any faces with which it leaves its phase are passed over, so its faces needn't be those that it has at other thicknesses.", "r²SCAN+rVV10": -0.52}, {"member": "at +1.5% biaxial strain", "note": "A film that we count as having left this phase is 0.25 J/m² lower in r²SCAN+rVV10. Any faces with which it leaves its phase are passed over, so its faces needn't be those that it has at other thicknesses.", "r²SCAN+rVV10": -0.76}, {"member": "at +3% biaxial strain", "note": "A film that we count as having left this phase is 0.32 J/m² lower in r²SCAN+rVV10. Any faces with which it leaves its phase are passed over, so its faces needn't be those that it has at other thicknesses.", "r²SCAN+rVV10": -0.43}]}, {"quantity": "the polar shift in the film's middle, as a percentage of the crystal's", "methods_and_checks": ["Single points, in VASP unless another code is named, on r²SCAN+rVV10 structures that the learned potential PET-MAD searched, at 0 K with static nuclei. One-shot HSE06 is HSE06's energy and levels on r²SCAN+rVV10's orbitals, without self-consistency. It hasn't been checked against measurements. A search with twice the effort, from another seed, found a lower form, by over 0.02 J/m², in 0 of 40 bare films that keep their phase. The largest gain was 0.00 J/m², or 0% of their mean surface energy. The records give the forms so found, but a film with no such start may have missed as much."], "members": [{"member": "at its crystal's own lattice", "note": "A film that we count as having left this phase is 0.37 J/m² lower in r²SCAN+rVV10. Any faces with which it leaves its phase are passed over, so its faces needn't be those that it has at other thicknesses.", "r²SCAN+rVV10": 105.0}, {"member": "at +1.5% biaxial strain", "note": "A film that we count as having left this phase is 0.25 J/m² lower in r²SCAN+rVV10. Any faces with which it leaves its phase are passed over, so its faces needn't be those that it has at other thicknesses.", "r²SCAN+rVV10": 109.0}, {"member": "at +3% biaxial strain", "note": "A film that we count as having left this phase is 0.32 J/m² lower in r²SCAN+rVV10. Any faces with which it leaves its phase are passed over, so its faces needn't be those that it has at other thicknesses.", "r²SCAN+rVV10": 117.0}, {"member": "with its lattice free", "note": "It isn't the lowest form, as even at the crystal's own lattice a film that we count as having left this phase lies 0.36 J/m² lower in r²SCAN+rVV10.", "r²SCAN+rVV10": 103.0}]}]}